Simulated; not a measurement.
{"material": "amorphous Y₅₄Hf₃₄Ti₁₂ oxide", "nominal_atomic_percent": {"Hf": 12.45, "O": 63.37, "Ti": 4.4, "Y": 19.78}, "how_its_cells_were_made": "The learned potential PET-MAD-S 1.6 cooled 6 melts of about 101 atoms (starting temperature 4300 to 4400 K) at 94 to 290 K/ps, with its pressure corrected to DFT's, to 45% of their starting temperature, and then to 300 K in a few ps. VASP, in r²SCAN+rVV10 without spin, then relaxed each glass's atoms and volume at 0 K. Springs kept the hot anions from pairing. So fast a quench leaves more disorder than a real glass has, and the composition may really crystallise or unmix.", "cell": "Number 6 of 6. One cell's values scatter about the glass's.", "atoms_in_the_cell": {"Hf": 12, "O": 64, "Ti": 5, "Y": 20}, "structure": {"method": "A learned potential's quench, last relaxed in r²SCAN+rVV10 by our DFT code.", "cubic_cell_side_angstrom": 10.878, "positions_angstrom": {"Hf": [[0.31, 7.38, 3.09], [4.27, 7.92, 4.14], [6.69, 1.46, 1.9], [5.99, 4.42, 3.27], [3.26, 6.89, 1.26], [5.94, 7.67, 9.46], [1.42, 1.78, 1.51], [3.46, 0.25, 3.22], [6.39, 9.27, 2.15], [4.09, 2.6, 5.87], [7.59, 10.37, 10.02], [9.22, 3.42, 7.98]], "O": [[2.36, 3.73, 5.57], [0.55, 10.66, 6.19], [9.62, 1.46, 4.14], [2.41, 8.62, 6.79], [3.68, 6.44, 5.46], [5.29, 6.36, 7.93], [2.47, 8.35, 10.85], [9.66, 5.87, 2.93], [10.86, 3.26, 1.34], [7.11, 5.46, 1.91], [2.66, 1.31, 6.59], [9.49, 9.62, 9.78], [2.97, 2.26, 0.08], [0.47, 9.18, 4.12], [8.2, 3.37, 6.21], [2.49, 7.4, 3.25], [6.34, 7.97, 3.81], [7.26, 3.88, 8.55], [10.61, 0.56, 1.62], [7.2, 9.05, 8.45], [7.4, 5.47, 4.45], [7.2, 10.75, 3.44], [7.95, 6.69, 6.87], [8.4, 10.57, 6.2], [10.18, 8.48, 6.99], [0.48, 7.05, 9.55], [5.6, 1.23, 6.68], [4.12, 8.7, 8.7], [5.08, 0.09, 1.91], [4.76, 6.66, 10.69], [2.87, 5.05, 0.23], [2.56, 3.36, 2.36], [2.63, 6.49, 8.09], [0.68, 1.17, 10.29], [10.12, 5.17, 7.5], [4.5, 8.4, 2.1], [10.55, 8.65, 1.76], [1.75, 4.05, 8.86], [0.71, 6.61, 5.16], [5.23, 3.77, 10.39], [10.77, 4.0, 4.69], [4.27, 5.51, 2.64], [7.6, 6.61, 9.87], [6.1, 0.91, 10.56], [10.71, 2.09, 7.53], [4.53, 3.56, 7.64], [3.92, 0.69, 8.9], [4.53, 1.54, 4.21], [9.56, 3.97, 9.95], [7.24, 2.74, 3.49], [1.24, 6.08, 1.73], [5.29, 2.98, 1.95], [8.36, 1.19, 8.99], [1.72, 1.21, 3.49], [8.99, 7.86, 4.32], [8.05, 0.01, 1.08], [7.97, 2.83, 1.08], [7.95, 8.13, 1.75], [5.19, 4.13, 5.08], [6.07, 9.17, 0.01], [5.17, 8.54, 6.13], [1.26, 9.76, 8.89], [3.58, 9.73, 4.56], [2.47, 10.81, 1.32]], "Ti": [[2.0, 8.15, 9.03], [0.74, 8.91, 5.89], [7.98, 6.8, 2.97], [3.82, 3.57, 0.98], [3.97, 7.38, 7.01]], "Y": [[9.94, 10.72, 7.77], [3.97, 10.42, 6.99], [9.4, 3.46, 3.07], [9.56, 1.83, 0.04], [9.28, 7.38, 8.68], [7.48, 1.4, 5.26], [7.32, 4.61, 10.71], [6.54, 4.93, 6.65], [9.56, 10.29, 3.13], [1.34, 5.14, 6.93], [0.54, 9.82, 0.22], [7.5, 8.62, 5.91], [2.31, 5.04, 3.78], [0.67, 1.91, 5.31], [4.14, 10.45, 10.74], [5.82, 2.12, 8.79], [3.91, 5.0, 9.17], [0.62, 4.98, 10.72], [9.47, 5.82, 5.4], [2.0, 1.87, 8.75]]}}, "density": {"method": "The volume that VASP's r²SCAN+rVV10 gave after the learned potential's quench.", "known_error": "It was 4% from the measured density (root mean square) in 45 oxide glasses and dense films.", "g_per_cm3": 6.69}, "thermal_conductivity": {"method": "Calculated by the harmonic theory of Allen and Feldman, in r²SCAN+rVV10 without spin, by our plane-wave PAW DFT code. That relaxed the cell's atoms again at its volume, to 0.003 eV/Å, and found its force constants by perturbation theory, at 500 eV and Γ. They were interpolated to 4×4×4 wavevectors, with the long-ranged forces of the Born charges. A mode's diffusivity sums its couplings to the others by the heat flux, and we gave that sum's delta function a Gaussian's standard deviation of 1.1 meV, which is four spacings of the lower half of the modes. The modes have Bose–Einstein statistics, and the structure is frozen at every temperature. Anharmonicity, the long free paths of sound waves, any electrons' heat and a film's interfaces are left out.", "known_error": "It usually reads low, and it failed its check on films. For about 55 bulk oxide glasses at room temperature, it gave a median 0.8 of the measured value, and 0.65 to 1.1 for eight in ten. About a quarter of those were measured as diffusivities, which we multiplied by our own heat capacities. For 19 oxide and nitride films the median was 0.8 too, but that range was 0.5 to 1.6, and it predicted the changes between one laboratory's films no better than assuming none. In–Zn and In–Ga–Zn oxides read 0.45 to 0.75, and no oxide of Hf or Zr could be checked. Other temperatures are nearly unchecked, and the cold values can be much lower still, as Si₃N₄'s was at 100 K.", "cautions": ["Some of these results are doubtful; see the notes after them."], "at_300_k_w_per_m_k": 0.939, "along_x_y_and_z_at_300_k_w_per_m_k": [0.925, 0.935, 0.956], "by_temperature_w_per_m_k": {"100 K": 0.485, "150 K": 0.664, "200 K": 0.79, "250 K": 0.878, "300 K": 0.939, "400 K": 1.01, "500 K": 1.05, "600 K": 1.08}, "notes_on_the_results": {"cautions": ["In this cell, some interpolated modes away from Γ are imaginary, and are left out."]}}, "dielectric_response": {"method": "Perturbation theory in r²SCAN+rVV10 by our DFT code, on a shifted 2×2×2 mesh, with the ions' part from the harmonic modes at Γ. One soft mode can dominate that part in a cell.", "known_error": "These weren't themselves checked against measurements. In 356 oxide cells both constants were a median 2% above those of a method in VASP, whose static constant erred by about 25% against measured oxides. That one was 1.6 to 1.8 times too high for five of nine films with much La or Zr, and only 0.4 to 0.6 of the four highest measured constants, those of Nb₂O₅, SrTa₂O₆, LaLuO₃ and a bismuth borate.", "electronic_dielectric_constant": 4.34, "static_dielectric_constant": 23.2, "mean_born_charges_e": {"Hf": 4.86, "O": -2.48, "Ti": 4.58, "Y": 3.89}}, "notes_on_the_results": {"remarks": ["2 of the 6 melts showed Bragg peaks at first, and ended amorphous only when cooled again, faster."]}, "run_times": ["r²SCAN+rVV10 relaxation, perturbation theory with a field and Allen–Feldman sums in our DFT code (101 atoms): 697 s on 16 vCPUs (AMD EPYC)."]}